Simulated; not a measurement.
{"formula": "KBeGaBr4", "space_group": "P2_1/m", "property": "Bader charges", "method": {"name": "r²SCAN+rVV10, with Bader's analysis of the density", "program": "our DFT code", "known_error": "In our tests on over 100 crystals, our DFT code's and VASP's mean charges of an element differed by 0.01 e in the median, and by about 0.3 e at most, in perchlorates, where our DFT code's match a calculation with all the electrons."}, "notes": ["Sites are numbered by element in the order of the structure's list, and are given only where an element's atoms differ by 0.05 e or more.", "A Bader charge is not an oxidation state: in a salt it's usually smaller, and in an alloy it also counts how the atoms share the space.", "Our own script averages the atoms' charges, and gives any maximum of the density on a bond between two like atoms of a non-metal or metalloid to those atoms.", "The remaining notes are on the crystal's structure and ground state.", "The gap of a halide in r²SCAN+rVV10 is typically 25 to 35% too narrow, by our tests."], "structure": {"cell": {"a": 6.716, "b": 7.014, "c": 8.988, "beta": 108.52}, "sites": [["K", "2e", 0.2046, 0.25, 0.032], ["Be", "2e", 0.8048, 0.25, 0.2233], ["Ga", "2e", 0.271, 0.25, 0.5612], ["Br", "2e", 0.5839, 0.25, 0.3544], ["Br", "2e", 0.6605, 0.25, 0.968], ["Br", "4f", 0.0175, 0.0037, 0.2912]], "relaxed_in": "r²SCAN+rVV10", "starting_structure": "a calculated one from the Alexandria database"}, "values": {"mean_charges_e": {"K": 0.85, "Be": 1.68, "Ga": 0.71, "Br": -0.81}, "charges_of_unlike_sites_e": {"Br1": -0.82, "Br2": -0.85, "Br3": -0.79}, "mean_basin_volumes_Å3": {"K": 21.0, "Be": 2.1, "Ga": 26.3, "Br": 37.8}}, "ground_state": {"method": "r²SCAN+rVV10", "program": "our DFT code", "energy_above_hull_meV_per_atom": 56, "magnetic_order": "none"}, "run_times": {"this_property": ["Our DFT code, r²SCAN+rVV10 single point with Bader charges (14 atoms, 96 k-points): 22 s on 16 vCPUs (Intel Xeon)."]}}